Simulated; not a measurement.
{"formula": "CdSnP2", "space_group": "I-42d", "property": "infrared spectrum", "method": {"name": "r²SCAN+rVV10, from the harmonic vibrations at Γ and the Born charges, with the response to a field in r²SCAN", "program": "dft", "known_error": "In our tests of r²SCAN on 200 measured infrared and Raman lines of 41 crystals, half of the frequencies were within 1.6% and nine in ten within 7%, soft ones worst, but no intensity was compared with a measurement."}, "notes": ["By symmetry, the optical modes are A1 + 3B1, seen in Raman spectra alone; 3B2 + 6E, seen in both Raman and infrared spectra; and 2A2, seen in neither.", "The lines are at their harmonic, transverse frequencies. Stability away from Γ wasn't calculated. Only some are described one by one, mostly the strongest. Intensities are areas, averaged over directions and for a mole of the formula as it's written. A relative one has the largest as 100. Brackets give the direction of the field that is absorbed. Only the main shares of the kinetic energy are given. A line with no motion named may still stretch bonds.", "The values leave out spin–orbit coupling."], "caution": "The crystal's structure or ground state is in some doubt; see the notes after the results.", "values": {"infrared_active_lines": 9, "strongest_line_cm-1": 311, "its_intensity_km_per_mol": 453, "total_intensity_km_per_mol": 1354, "highest_polar_longitudinal_frequency_cm-1": 360, "lines": [{"frequency_cm-1": 57, "symmetry": "E (⊥ c)", "relative_intensity": 0, "raman_active": true, "kinetic_energy": "Cd 71%, Sn 16%"}, {"frequency_cm-1": 147, "symmetry": "E (⊥ c)", "relative_intensity": 4, "raman_active": true, "kinetic_energy": "Sn 50%, Cd 47%"}, {"frequency_cm-1": 277, "symmetry": "B2 (∥ c)", "relative_intensity": 75, "raman_active": true, "kinetic_energy": "P 82%", "motion": "stretches Cd–P"}, {"frequency_cm-1": 280, "symmetry": "E (⊥ c)", "relative_intensity": 69, "raman_active": true, "kinetic_energy": "P 85%", "motion": "stretches Cd–P"}, {"frequency_cm-1": 311, "symmetry": "E (⊥ c)", "relative_intensity": 100, "raman_active": true, "kinetic_energy": "P 79%, Sn 18%", "motion": "stretches Sn–P and Cd–P"}, {"frequency_cm-1": 338, "symmetry": "E (⊥ c)", "relative_intensity": 27, "raman_active": true, "kinetic_energy": "P 86%", "motion": "stretches Sn–P"}, {"frequency_cm-1": 350, "symmetry": "B2 (∥ c)", "relative_intensity": 23, "raman_active": true, "kinetic_energy": "P 88%", "motion": "stretches Sn–P"}], "all_absorbing_lines_cm-1": [57, 74, 94, 147, 277, 280, 311, 338, 350], "their_relative_intensities": [0, 0, 0, 4, 75, 69, 100, 27, 23]}, "structure": {"cell": {"a": 5.911, "c": 11.551}, "sites": [["Cd", "4a", 0, 0, 0], ["Sn", "4b", 0, 0, 0.5], ["P", "8d", 0.2571, 0.25, 0.125]], "relaxed_in": "r²SCAN+rVV10", "starting_structure": "a calculated one from the Materials Project"}, "ground_state": {"method": "r²SCAN+rVV10", "program": "dft", "energy_above_hull_meV_per_atom": 0, "magnetic_order": "none"}, "notes_on_the_results": {"notes": ["The Born charges, as means over directions and each element's atoms, are 2.05 for Cd, 2.68 for Sn and −2.37 for P.", "The remaining notes are on the crystal's structure and ground state.", "At its size, the gap in r²SCAN+rVV10 is typically 20 to 40% too narrow, by our tests, and can be under half the real one."]}, "run_times": {"this_property": ["r²SCAN+rVV10 finite-difference Γ-point phonons with their ground state (8 atoms, 147 k-points): 1.7 min on 16 vCPUs (AMD EPYC).", "r²SCAN DFPT permittivity and Born charges with their ground state, 2 runs (8 atoms): 2.6 min (147 k-points, 256-point k-mesh for the field's response in a reduced basis) and 11 min (432 k-points, 1,512-point k-mesh for the field's response in a reduced basis) on 16 vCPUs (Intel Xeon).", "Together these used 4.2 vCPU-hours."]}}